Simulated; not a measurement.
{"formula": "BaTiO3", "space_group": "Amm2", "property": "point defect", "of": {"defect": "Ta on Ti's site"}, "method": {"name": "HSE06 supercell at one k-point, with the atoms relaxed from where r²SCAN left them after a search in PBEsol, and corrected for its size, with r²SCAN's changes of energy in a larger supercell of 130 atoms", "program": "VASP 6.6.1, with our DFT code for the band gap and the permittivities, and pydefect 0.10.1 for the correction", "known_error": "Twenty donors' levels were 0.13 eV from measured ones on average, but the eight deeper than 0.1 eV were 0.3 off and the worst 1.2; those tests had no larger supercell and no relaxation in the hybrid."}, "notes": ["Charges from +1 to −1 were calculated, in a supercell of 60 atoms whose images lie 9.8 Å apart. There, at one mean-value k-point, away from Γ, VASP relaxed ten defect structures with PBEsol, and then, with r²SCAN, the best at each charge that the defect held. A relaxation stops, often at its first step in the second functional, once it is predicted to gain under 4 meV more in the first or 8 meV in the second, and that gain is counted. One that runs out of steps may have up to 50 meV left. The size correction (after Kumagai and Oba) uses a static permittivity taken as 22 to over 200 by axis. In our DFT code's perturbation theory with r²SCAN a polar vibration is imaginary, at 74i cm⁻¹, so the crystal has no static permittivity of its own, and that vibration is taken as real and very soft.", "Only the nearest neighbours are listed, so longer bonds may be left out.", "In such a compound of Ti, HSE06's gap may be too wide as well as too narrow, and the levels' depths err with it.", "The remaining notes are on the crystal's structure and ground state.", "The gap in r²SCAN is typically 20 to 30% too narrow, by our tests."], "caution": "Some of these results are doubtful; see the notes after them.", "values": {"host_band_gap_eV": 3.92, "stable_charges": [1, 0], "further_charges_may_be_stable": true, "transition_levels": [{"charges": "+1/0", "above_valence_band_eV": 3.45, "below_conduction_band_eV": 0.46}], "capture_of_a_carrier": {"charge_before": 0, "captures": "hole", "zero_phonon_line_eV": 3.45, "relaxation_energy_eV": 0.84, "mean_phonon_energy_meV": 81, "huang_rhys_factor": 10.5, "classical_barrier_to_nonradiative_capture_eV": 2.01, "emission_peak_if_radiative_eV": 2.61, "emission_width_at_300_K_eV": 0.64}}, "structure": {"cell": {"a": 3.963, "b": 5.716, "c": 5.749}, "sites": [["Ba", "2a", 0, 0, 0], ["Ti", "2b", 0.5, 0, 0.4844], ["O", "2a", 0, 0, 0.5181], ["O", "4e", 0.5, 0.243, 0.2713]], "relaxed_in": "r²SCAN", "starting_structure": "a measured one from the Crystallography Open Database"}, "ground_state": {"method": "r²SCAN", "program": "our DFT code", "energy_above_hull_meV_per_atom": 0, "magnetic_order": "none"}, "notes_on_the_results": {"notes": ["By its imaginary polar vibration the perfect crystal would distort at 0 K, and these numbers are for the undistorted form.", "VASP then relaxed the perfect cell and two of the defect's structures in HSE06, on the same lattice. The perfect cell's atoms moved by up to 0.03 Å, which gained 0.11 eV, and the defect's structures were given the same moves beforehand. The valence-band top is the perfect cell's highest level, moved by r²SCAN's step from its k-point to the true top. The gap of 3.92 eV is HSE06's by our DFT code on r²SCAN's structure, plus the 0.17 eV by which relaxing widened it at the cell's k-point.", "With r²SCAN, VASP also relaxed the states that are stable or nearly so in a larger supercell, of 130 atoms whose images lie 12.6 Å apart, and corrected them likewise. That changed their energies by 0.00 eV at +1 and +0.05 eV at 0. HSE06 wasn't run in that cell, and its energies at those charges are given the same changes.", "As the Fermi level rises through the gap, the defect's charge goes from +1 to 0. (+1/0) lies 3.45 eV above the valence-band top and 0.46 eV below the conduction-band bottom. No negative state was found to be stable in the gap (but no starting structure put a second electron into the first one's distortion).", "Counting from the valence-band top, the study from r²SCAN's energies, in HSE06's gap of 3.75 eV on r²SCAN's structure, has (+1/0) at 3.66 eV. That study's energy at a charge of 0 isn't plain r²SCAN's, whose self-interaction tends to spread a carrier. The trapped electron's energy is taken from its orbital, as calculated in the same structure without that carrier.", "At a charge of +1, it has 6 O at 1.92 to 2.10 Å, where Ti had 6 O at 1.82 to 2.25 Å. At a charge of 0, with one unpaired electron and 79% of the atoms' spin on one Ti, it has 6 O at 1.94 to 2.09 Å, where Ti had 5 O at 1.82 to 2.25 Å.", "The defect's own relaxation in HSE06 gained 0.03 eV at +1 and 0.16 eV at 0.", "At a charge of 0 the defect can capture a hole from the valence-band top, which frees 3.45 eV. The atoms then move, by 2.2 amu^½ Å in mass-weighted distance, and give 0.84 eV to phonons, so the emission peaks at 2.61 eV. Of that relaxation, 0.25 eV is the correction for the cell's size, mostly for the ions' polarisation beyond it. The motion and its forces are only those within the cell. By the forces that set off that motion, the phonons' mean energy is 81 meV, and so the Huang–Rhys factor is 10. That makes the band 0.61 eV wide at half its height in the cold, and 0.64 eV at 300 K. The two states' parabolas cross 2.0 eV up, which is the classical barrier to capture without light. Any error in HSE06's gap passes into these energies. Stiff modes rule the phonons' mean energy, so the Huang–Rhys factor is a lower bound. In our one test, HSE06 put the emission of C in GaN 0.6 eV too low.", "Where Ta has a partly filled d or f shell, its levels are less sure, since its starting structures and spins are r²SCAN's, and a hybrid too can misplace such a shell. At a charge of −1 the extra electrons spread widely from each of the search's usual starting structures that settled in PBEsol, whose conduction band lies too low. So four distorted starting structures were relaxed again at a k-point where that band lies 0.16 eV higher. None gave a settled structure with those electrons localised in the gap. A DX centre isn't ruled out."]}, "run_times": {"this_property": ["Our DFT code, r²SCAN single point, 2 runs (5 atoms): 5 s (128 k-points) and 9 s (600 k-points) on 4 vCPUs (AMD EPYC).", "Our DFT code, HSE06 single point with band energies (5 atoms, 128 k-points, bands at 1 k-point): 14 s on 16 vCPUs (AMD EPYC).", "Our DFT code, r²SCAN single point with band energies (5 atoms, 250 k-points, bands at 4 k-points): 5 s on 4 vCPUs (AMD EPYC).", "Our DFT code, r²SCAN DFPT Γ-point phonons, permittivity and Born charges with their ground state (5 atoms, 128 k-points, further k-points of its own for the field's response): 18 s on 4 vCPUs (AMD EPYC).", "pydefect, finite-size charge corrections, 21 runs: 2 to 4 s each on 4 vCPUs (AMD EPYC), summing to 50 s.", "Its runs, timed or not, include those on the perfect crystal, and the semilocal search for the defect's structures."]}}